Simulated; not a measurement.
{"formula": "HfSiO4", "space_group": "I4_1/amd", "property": "a dopant's or impurity's charge states, levels and formation energy", "of": {"defect": "Au on Si's site"}, "series": ["Guests on Si's site in HfSiO4 (I4_1/amd)", "Au on Si's site in different crystals"], "results": {"r²SCAN": {"method": {"name": "r²SCAN supercell at one k-point, searched from several starting structures in PBEsol, corrected for its size, and set against HSE06's band edges, with the energies of the states that are stable or nearly so from a larger supercell of 252 atoms", "program": "VASP 6.6.1 for the supercells and the alignment of the band edges, and our DFT code for the host's permittivities, gap in HSE06 and competing phases, with our own scripts for the search, the relaxations and the size correction", "known_error": "As it's run here, against 33 measured levels of 4d and 5d metals on a site (21 in Si or Ge), this method was 0.18 eV off on average, or 14% of the gap (35% at worst), and mostly too high, where guessing mid-gap is 26% off. Any that it didn't find in the gap (5) count as at its edge. That passed our mark. The tests of the method as it's run here weren't blind: the calculation, and our rules for which values count, were refined after results on those cases had been seen, though nothing was fitted to them. Formation energies were checked only for 8 interstitial 3d metals in Si, and were 0.43 eV (16%) from measured ones on average, and mostly too low.", "formation_energies": "They are VASP's, all raised by 0.05 eV, which is our DFT code's difference from it on single points at a charge of −1, each with its own elements. That is because VASP's PAW files here are lighter."}, "values": {"host_band_gap_in_HSE06_eV": 7.25, "stable_charges": [1, 0, -1, -2, -3], "transition_levels": [{"charges": "+1/0", "above_valence_band_eV": 1.47, "below_conduction_band_eV": 5.77}, {"charges": "0/-1", "above_valence_band_eV": 2.3, "below_conduction_band_eV": 4.94}, {"charges": "-1/-2", "above_valence_band_eV": 3.63, "below_conduction_band_eV": 3.61}, {"charges": "-2/-3", "above_valence_band_eV": 4.3, "below_conduction_band_eV": 2.95}], "formation_energy_with_fermi_level_at_valence_band_top_eV": {"+1": 4.38, "0": 5.85, "-1": 8.15, "-2": 11.78, "-3": 16.09}, "formation_energy_with_fermi_level_in_mid_gap_eV": 4.53, "growth_for_these_energies": {"favours_the_defect": "most", "chemical_potentials_from_elements_at_0_K_eV": {"Au": 0.0, "Si": -7.1}, "in_equilibrium_with": ["elemental Au", "O₂ gas at 1000 K and 1 bar", "solid HfO₂ from the Materials Project"]}, "unpaired_electrons": {"+1": 0, "0": 1, "-1": 0, "-2": 1, "-3": 0}, "capture_of_a_carrier": {"charge_before": -2, "captures": "hole", "zero_phonon_line_eV": 3.63, "relaxation_energy_eV": 0.94, "mean_phonon_energy_meV": null, "huang_rhys_factor": null, "classical_barrier_to_nonradiative_capture_eV": null, "emission_peak_if_radiative_eV": 2.7, "emission_width_at_300_K_eV": null}}, "bader_charges": {"method": "Bader's partition of r²SCAN's density in our DFT code, on VASP's structures and spins, in units of e. They are usually much smaller than formal charges.", "by_the_cell's_charge": {"+1": {"guest": 1.51, "atom_that_it_replaces": 3.32, "nearest_neighbours": [{"element": "O", "count": 4, "mean_charge": -0.94, "in_the_perfect_crystal": -1.53}]}, "0": {"guest": 1.34, "atom_that_it_replaces": 3.32, "nearest_neighbours": [{"element": "O", "count": 4, "mean_charge": -1.04, "in_the_perfect_crystal": -1.53}]}, "−1": {"guest": 1.14, "atom_that_it_replaces": 3.32, "nearest_neighbours": [{"element": "O", "count": 4, "mean_charge": -1.13, "in_the_perfect_crystal": -1.53}]}, "−2": {"guest": 0.86, "atom_that_it_replaces": 3.32, "nearest_neighbours": [{"element": "O", "count": 4, "mean_charge": -1.18, "in_the_perfect_crystal": -1.53}]}, "−3": {"guest": 0.44, "atom_that_it_replaces": 3.32, "nearest_neighbours": [{"element": "O", "count": 2, "mean_charge": -1.18, "in_the_perfect_crystal": -1.53}]}}}, "second_code": {"method": "Our DFT code repeated the stable states in r²SCAN as single points on VASP's structures and spins, with its own PAW files and its own energies of the elements. It then searched each for a lower electronic state, with the spin free and the atoms held. The structures, the band edges, any change in a larger supercell and any hydrogen-like estimate are taken from the first calculation, so those aren't checked.", "levels_above_valence_band": {"(+1/0)": {"VASP_eV": 1.47, "dft_eV": 1.47, "difference_as_percent_of_the_gap": 0.0}, "(0/−1)": {"VASP_eV": 2.3, "dft_eV": 2.32, "difference_as_percent_of_the_gap": 0.2}, "(−1/−2)": {"VASP_eV": 3.63, "dft_eV": 3.69, "difference_as_percent_of_the_gap": 0.8}, "(−2/−3)": {"VASP_eV": 4.3, "dft_eV": 4.32, "difference_as_percent_of_the_gap": 0.2}}, "formation_energy_from_the_elements_in_mid_gap": {"VASP_eV": 11.58, "dft_eV": 11.63, "difference_as_percent": 0.4}, "search_by_charge": {"+1": "It found no state more than 0.05 eV lower.", "0": "It found no state more than 0.05 eV lower.", "−1": "It found no state more than 0.05 eV lower.", "−2": "It found no state more than 0.05 eV lower.", "−3": "It found no state more than 0.05 eV lower."}}, "g0w0": {"method": "Our DFT code ran G₀W₀ from r²SCAN, without spin–orbit coupling, on the host's own cell, with a k-mesh of 3×3×3, and on the defect's closed shells, with the supercell's 96 sites and one k-point. A closed shell's quasiparticle gives the level with the atoms held, and our own code corrects that for the cell's size, taking its charge as a point. VASP's energy of the relaxation that follows is added where an electron leaves, and subtracted where one arrives. A level that takes several electrons at once is the mean of its steps. These levels weren't converged in the cell's size or checked against measurements, and a d or f level can depend strongly on the functional from which G₀W₀ starts.", "host's_gap_eV": 8.12, "levels": {"(+1/0)": {"r²SCAN's_level_as_percent_of_HSE06's_gap": 20, "G₀W₀'s_level_above_its_valence_band_eV": 1.59, "as_percent_of_its_gap": 20, "steps": [{"from_charge": 1, "to_charge": 0, "G₀W₀'s_level_with_the_atoms_held_eV": 2.74, "r²SCAN's_relaxation_energy_eV": 1.23, "change_in_a_larger_supercell_eV": 0.08}]}, "(0/−1)": {"r²SCAN's_level_as_percent_of_HSE06's_gap": 32, "G₀W₀'s_level_above_its_valence_band_eV": 2.49, "as_percent_of_its_gap": 31, "steps": [{"from_charge": -1, "to_charge": 0, "G₀W₀'s_level_with_the_atoms_held_eV": 1.62, "r²SCAN's_relaxation_energy_eV": 0.81, "change_in_a_larger_supercell_eV": 0.06}]}, "(−1/−2)": {"r²SCAN's_level_as_percent_of_HSE06's_gap": 50, "G₀W₀'s_level_above_its_valence_band_eV": 3.86, "as_percent_of_its_gap": 48, "steps": [{"from_charge": -1, "to_charge": -2, "G₀W₀'s_level_with_the_atoms_held_eV": 5.53, "r²SCAN's_relaxation_energy_eV": 1.62, "change_in_a_larger_supercell_eV": -0.05}]}, "(−2/−3)": {"r²SCAN's_level_as_percent_of_HSE06's_gap": 59, "G₀W₀'s_level_above_its_valence_band_eV": 4.57, "as_percent_of_its_gap": 56, "steps": [{"from_charge": -3, "to_charge": -2, "G₀W₀'s_level_with_the_atoms_held_eV": 3.64, "r²SCAN's_relaxation_energy_eV": 0.96, "change_in_a_larger_supercell_eV": -0.03}]}}}}, "HSE06": {"method": {"name": "HSE06 supercell at one k-point, with the atoms relaxed from where r²SCAN left them after a search in PBEsol, and also from where the other hybrid did, and corrected for its size, with r²SCAN's changes of energy in a larger supercell of 252 atoms", "program": "Our DFT code, after the semilocal runs in VASP 6.6.1, with our own scripts for the search, the relaxations and the size correction", "known_error": "As it's run here, against 33 measured levels of 4d and 5d metals on a site (21 in Si or Ge), this method was 0.12 eV off on average, or 10% of the gap (32% at worst), and mostly too high, where guessing mid-gap is 26% off. Any that it didn't find in the gap (6) count as at its edge. That passed our mark. The tests of the method as it's run here weren't blind: the calculation, and our rules for which values count, were refined after results on those cases had been seen, though nothing was fitted to them."}, "values": {"host_band_gap_eV": 7.25, "stable_charges": [1, 0, -1, -2, -3], "transition_levels": [{"charges": "+1/0", "above_valence_band_eV": 1.18, "below_conduction_band_eV": 6.07}, {"charges": "0/-1", "above_valence_band_eV": 2.05, "below_conduction_band_eV": 5.2}, {"charges": "-1/-2", "above_valence_band_eV": 3.72, "below_conduction_band_eV": 3.53}, {"charges": "-2/-3", "above_valence_band_eV": 4.35, "below_conduction_band_eV": 2.9}], "capture_of_a_carrier": {"charge_before": -2, "captures": "hole", "zero_phonon_line_eV": 3.72, "relaxation_energy_eV": 1.11, "mean_phonon_energy_meV": null, "huang_rhys_factor": null, "classical_barrier_to_nonradiative_capture_eV": null, "emission_peak_if_radiative_eV": 2.6, "emission_width_at_300_K_eV": null}}}, "DD-RSH-CAM": {"method": {"name": "DD-RSH-CAM supercell at one k-point, with the atoms relaxed from where r²SCAN left them after a search in PBEsol, and also from where the other hybrid did, and from its own state with a further hole, and corrected for its size, with r²SCAN's changes of energy in a larger supercell of 252 atoms", "program": "Our DFT code, after the semilocal runs in VASP 6.6.1, with our own scripts for the search, the relaxations and the size correction", "known_error": "As it's run here, against 31 measured levels of 4d and 5d metals on a site (21 in Si or Ge), this method was 0.17 eV off on average, or 13% of the gap (32% at worst), and mostly too high, where guessing mid-gap is 25% off. Any that it didn't find in the gap (6) count as at its edge. That passed our mark. It gave no value for 2 more. The tests of the method as it's run here weren't blind: the calculation, and our rules for which values count, were refined after results on those cases had been seen, though nothing was fitted to them."}, "values": {"host_band_gap_eV": 8.89, "stable_charges": [1, 0, -1, -2, -3], "further_charges_may_be_stable": true, "transition_levels": [{"charges": "+1/0", "above_valence_band_eV": 1.81, "below_conduction_band_eV": 7.09}, {"charges": "0/-1", "above_valence_band_eV": 3.02, "below_conduction_band_eV": 5.87}, {"charges": "-1/-2", "above_valence_band_eV": 4.46, "below_conduction_band_eV": 4.43}, {"charges": "-2/-3", "above_valence_band_eV": 5.4, "below_conduction_band_eV": 3.49}], "capture_of_a_carrier": {"charge_before": -2, "captures": "hole", "zero_phonon_line_eV": 4.46, "relaxation_energy_eV": 1.17, "mean_phonon_energy_meV": null, "huang_rhys_factor": null, "classical_barrier_to_nonradiative_capture_eV": null, "emission_peak_if_radiative_eV": 3.29, "emission_width_at_300_K_eV": null}}}}, "agreement": "The functionals r²SCAN, HSE06 and DD-RSH-CAM agree that this defect can turn positive (a donor level) or negative (an acceptor level), and that it is stable at a charge of +1, 0, −1, −2 and −3. A level counts here however deep it is, and needn't dope the crystal. Further charges may be stable in DD-RSH-CAM. Of the levels that can be compared, (0/−1) differs most: r²SCAN, HSE06 and DD-RSH-CAM put it 32%, 28% and 34% of the way up their gaps, and differ by 6% of the gap. These results aren't independent: the hybrids start from r²SCAN's structures and spins, from each other's, or from their own with a further hole, and try no other charge, and r²SCAN takes HSE06's band edges. At a charge of +1 the two hybrids ended in different structures. Each tried the other's only where its notes say so, and no value of r²SCAN's comes from either. At a charge of +1 their spins differ, with a net moment of 0 μB in r²SCAN, 0 μB in HSE06 and 2 μB in DD-RSH-CAM.", "formation_energy_from_the_elements_in_mid_gap": {"about": "The guest comes from its element at 0 K, and any atom that it replaces returns to its own, so no compound limits their chemical potentials. The Fermi level is in the middle of HSE06's gap, and each method has its own lowest charge there. The elements have r²SCAN's structures and magnetic orders in each method, but for weak moments and moves worth under 0.05 eV, and any change that r²SCAN found in a larger supercell is added in each, unless the notes on HSE06 say otherwise. Unless it's noted otherwise, the r²SCAN and rev-vdW-DF2 values are VASP's, shifted by our DFT code's difference from it on single points in r²SCAN. The HSE06 value comes from the same code and supercells as its levels, with no dispersion forces. The rev-vdW-DF2 value comes from single points in VASP on r²SCAN's structures and spins, at each charge within 0.5 eV of the lowest in r²SCAN. HSE06's and rev-vdW-DF2's formation energies haven't been checked against measurements.", "r²SCAN": {"program": "VASP, shifted towards our DFT code", "charge": -1, "energy_eV": 11.63}, "HSE06": {"program": "our DFT code", "charge": -1, "energy_eV": 11.85, "by_charge_with_fermi_level_at_valence_band_top_eV": {"+1": 12.24, "0": 13.42, "−1": 15.47, "−2": 19.18, "−3": 23.53}}, "rev-vdW-DF2": {"program": "VASP, shifted towards our DFT code", "charge": -1, "energy_eV": 11.17}, "agreement": {"on_the_sign": "they agree", "spread_eV": 0.68, "spread_as_percent_of_the_mean_size": 6}}, "explaining_quantities": {"about": "These are for the first supercell, and the charges that came out stable, except those whose energy is only an estimate. Each functional relaxes from the last one's structure, and stops once it's predicted to gain under 8 meV more (16 in r²SCAN, after its first step), so distances may be a few hundredths of an Å off its own minimum, or still the last one's. One k-point can split bonds that should be equal, by as much as 6% for a soft centre in a narrow gap, and so a splitting of that size doesn't show a real distortion. A guest's move off its site may be false too. Orbitals are Kohn–Sham ones at the supercell's one k-point, which misses the band edges, and count from that functional's own valence-band top with no correction for the cell's charge, so they aren't transition levels. The nearest atoms needn't all be bonded.", "host_band_edges_on_r²SCAN's_structure_with_the_mean_potentials_aligned": {"r²SCAN": {"valence_band_top_eV": 0.0, "conduction_band_bottom_eV": 5.95}, "HSE06": {"valence_band_top_eV": -0.82, "conduction_band_bottom_eV": 6.43}}, "host_static_permittivity_in_r²SCAN_principal_values": [11.6, 11.6, 11.6], "r²SCAN": {"moments_and_shares": "within VASP's atomic spheres", "nearest_atoms_of_the_replaced_atom_Å": {"O": [1.63, 1.63, 1.63, 1.63]}, "by_charge": {"+1": {"nearest_atoms_Å": {"O": [1.88, 1.89, 1.9, 1.9]}, "guest_off_its_site_Å": 0.05, "largest_move_of_a_host_atom_Å": 0.37, "the_cell's_moment_μB": 0, "highest_filled_orbital": {"eV": -0.06, "percent_on_the_guest": 0}, "lowest_empty_orbital": {"eV": 1.19, "percent_on_the_guest": 38}}, "0": {"nearest_atoms_Å": {"O": [1.93, 1.93, 1.93, 1.93]}, "guest_off_its_site_Å": 0.0, "largest_move_of_a_host_atom_Å": 0.52, "the_cell's_moment_μB": 1, "moment_on_the_guest_μB": 0.28, "highest_filled_orbital": {"eV": 0.56, "percent_on_the_guest": 31}, "lowest_empty_orbital": {"eV": 1.28, "percent_on_the_guest": 36}}, "-1": {"nearest_atoms_Å": {"O": [1.96, 1.97, 1.97, 1.98]}, "guest_off_its_site_Å": 0.03, "largest_move_of_a_host_atom_Å": 0.6, "the_cell's_moment_μB": 0, "highest_filled_orbital": {"eV": 1.2, "percent_on_the_guest": 37}, "lowest_empty_orbital": {"eV": 3.21, "percent_on_the_guest": 46}}, "-2": {"nearest_atoms_Å": {"O": [1.92, 1.92, 2.26, 2.27]}, "guest_off_its_site_Å": 0.73, "largest_move_of_a_host_atom_Å": 0.57, "the_cell's_moment_μB": 1, "moment_on_the_guest_μB": 0.45, "highest_filled_orbital": {"eV": 2.23, "percent_on_the_guest": 48}, "lowest_empty_orbital": {"eV": 3.03, "percent_on_the_guest": 53}}, "-3": {"nearest_atoms_Å": {"O": [1.94, 1.95, 2.45, 2.45]}, "guest_off_its_site_Å": 0.91, "largest_move_of_a_host_atom_Å": 0.73, "the_cell's_moment_μB": 0, "highest_filled_orbital": {"eV": 2.62, "percent_on_the_guest": 55}, "lowest_empty_orbital": {"eV": 5.96, "percent_on_the_guest": 1}}}}, "HSE06": {"moments_and_shares": "Hirshfeld's and Voronoi's, in our DFT code", "nearest_atoms_of_the_replaced_atom_Å": {"O": [1.62, 1.62, 1.62, 1.62]}, "by_charge": {"+1": {"nearest_atoms_Å": {"O": [1.85, 1.85, 1.86, 1.87]}, "guest_off_its_site_Å": 0.05, "largest_move_of_a_host_atom_Å": 0.35, "the_cell's_moment_μB": 0, "highest_filled_orbital": {"eV": -0.06, "percent_on_the_guest": 0}, "lowest_empty_orbital": {"eV": 2.4, "percent_on_the_guest": 36}}, "0": {"nearest_atoms_Å": {"O": [1.9, 1.9, 1.9, 1.9]}, "guest_off_its_site_Å": 0.0, "largest_move_of_a_host_atom_Å": 0.5, "the_cell's_moment_μB": 1, "moment_on_the_guest_μB": 0.33, "highest_filled_orbital": {"eV": 0.61, "percent_on_the_guest": 25}, "lowest_empty_orbital": {"eV": 2.41, "percent_on_the_guest": 33}}, "-1": {"nearest_atoms_Å": {"O": [1.94, 1.94, 1.94, 1.94]}, "guest_off_its_site_Å": 0.01, "largest_move_of_a_host_atom_Å": 0.58, "the_cell's_moment_μB": 0, "highest_filled_orbital": {"eV": 1.33, "percent_on_the_guest": 30}, "lowest_empty_orbital": {"eV": 4.81, "percent_on_the_guest": 43}}, "-2": {"nearest_atoms_Å": {"O": [1.91, 1.91, 2.24, 2.24]}, "guest_off_its_site_Å": 0.7, "largest_move_of_a_host_atom_Å": 0.56, "the_cell's_moment_μB": 1, "moment_on_the_guest_μB": 0.53, "highest_filled_orbital": {"eV": 2.54, "percent_on_the_guest": 43}, "lowest_empty_orbital": {"eV": 4.42, "percent_on_the_guest": 50}}, "-3": {"nearest_atoms_Å": {"O": [1.93, 1.94, 2.44, 2.44]}, "guest_off_its_site_Å": 0.89, "largest_move_of_a_host_atom_Å": 0.72, "the_cell's_moment_μB": 0, "highest_filled_orbital": {"eV": 2.97, "percent_on_the_guest": 50}, "lowest_empty_orbital": {"eV": 7.24, "percent_on_the_guest": 0}}}}, "DD-RSH-CAM": {"moments_and_shares": "Hirshfeld's and Voronoi's, in our DFT code", "nearest_atoms_of_the_replaced_atom_Å": {"O": [1.61, 1.61, 1.61, 1.61]}, "by_charge": {"+1": {"nearest_atoms_Å": {"O": [1.89, 1.93, 1.97, 2.29]}, "guest_off_its_site_Å": 0.9, "largest_move_of_a_host_atom_Å": 0.79, "the_cell's_moment_μB": 2, "moment_on_the_guest_μB": 0.05, "highest_filled_orbital": {"eV": 0.2, "percent_on_the_guest": 14}, "lowest_empty_orbital": {"eV": 4.27, "percent_on_the_guest": 6}}, "0": {"nearest_atoms_Å": {"O": [1.87, 1.87, 1.99, 1.99]}, "guest_off_its_site_Å": 0.44, "largest_move_of_a_host_atom_Å": 0.52, "the_cell's_moment_μB": 1, "moment_on_the_guest_μB": 0.22, "highest_filled_orbital": {"eV": 0.5, "percent_on_the_guest": 24}, "lowest_empty_orbital": {"eV": 4.45, "percent_on_the_guest": 31}}, "-1": {"nearest_atoms_Å": {"O": [1.93, 1.93, 1.94, 1.94]}, "guest_off_its_site_Å": 0.01, "largest_move_of_a_host_atom_Å": 0.57, "the_cell's_moment_μB": 0, "highest_filled_orbital": {"eV": 1.39, "percent_on_the_guest": 29}, "lowest_empty_orbital": {"eV": 6.45, "percent_on_the_guest": 44}}, "-2": {"nearest_atoms_Å": {"O": [1.91, 1.91, 2.25, 2.25]}, "guest_off_its_site_Å": 0.69, "largest_move_of_a_host_atom_Å": 0.55, "the_cell's_moment_μB": 1, "moment_on_the_guest_μB": 0.57, "highest_filled_orbital": {"eV": 2.59, "percent_on_the_guest": 43}, "lowest_empty_orbital": {"eV": 6.07, "percent_on_the_guest": 52}}, "-3": {"nearest_atoms_Å": {"O": [1.93, 1.93, 2.45, 2.45]}, "guest_off_its_site_Å": 0.88, "largest_move_of_a_host_atom_Å": 0.68, "the_cell's_moment_μB": 0, "highest_filled_orbital": {"eV": 3.31, "percent_on_the_guest": 52}, "lowest_empty_orbital": {"eV": 8.86, "percent_on_the_guest": 0}}}}}, "structure": {"host": {"relaxed_in": "r²SCAN", "relaxed_by": "our DFT code", "origin_choice": 2, "cell": {"a": 6.581, "c": 5.971}, "sites": [["Hf", "4a", 0, 0.75, 0.125], ["Si", "4b", 0, 0.25, 0.375], ["O", "16h", 0, 0.0654, 0.1948]], "starting_structure": "a measured one from the Crystallography Open Database"}, "defect_in_r²SCAN": {"supercell_vectors_Å": [[6.581, -6.581, 5.971], [6.581, 6.581, 5.971], [-6.581, -6.581, 5.971]], "the_16_nearest_atoms_from_the_guest_by_charge_Å": {"+1": [["O", -0.03, 1.2, -1.45], ["O", 1.22, -0.1, 1.44], ["O", -1.23, -0.09, 1.44], ["O", -0.02, -1.25, -1.43], ["Hf", -0.01, -0.04, -3.17], ["Hf", -0.01, -0.06, 3.17], ["O", -0.01, 2.03, 2.61], ["O", 2.07, -0.04, -2.62], ["O", -2.1, -0.05, -2.63], ["O", -0.01, -2.14, 2.63], ["O", 1.19, 3.17, 0.39], ["O", -1.21, 3.17, 0.4], ["O", 3.2, 1.15, -0.39], ["O", -3.23, 1.15, -0.4], ["O", 3.21, -1.25, -0.4], ["O", -3.24, -1.25, -0.4]], "0": [["O", 1.23, -0.38, 1.43], ["O", -1.23, 0.37, 1.43], ["O", -0.38, 1.23, -1.44], ["O", 0.37, -1.24, -1.44], ["Hf", 0.0, 0.0, 3.11], ["Hf", 0.0, 0.0, -3.12], ["O", 0.12, 2.1, 2.63], ["O", 2.1, 0.12, -2.64], ["O", -0.12, -2.11, 2.63], ["O", -2.11, -0.13, -2.64], ["O", 1.18, 3.19, 0.37], ["O", 3.19, 1.17, -0.37], ["O", -1.18, -3.2, 0.36], ["O", -3.2, -1.18, -0.37], ["O", 1.23, -3.26, 0.43], ["O", 3.26, -1.23, -0.44]], "-1": [["O", 1.24, -0.5, 1.44], ["O", -0.5, 1.24, -1.44], ["O", 0.44, -1.27, -1.44], ["O", -1.27, 0.44, 1.44], ["Hf", -0.02, -0.02, 3.06], ["Hf", -0.02, -0.02, -3.06], ["O", 2.1, 0.15, -2.64], ["O", 0.14, 2.1, 2.64], ["O", 3.17, 1.15, -0.36], ["O", 1.15, 3.18, 0.36], ["O", -0.19, -2.14, 2.64], ["O", -2.14, -0.19, -2.64], ["O", -1.19, -3.22, 0.36], ["O", -3.22, -1.19, -0.36], ["O", 3.25, -1.26, -0.45], ["O", -1.26, 3.25, 0.45]], "-2": [["O", -0.91, 0.87, -1.46], ["O", 0.87, -0.91, 1.46], ["O", -0.53, -1.76, -1.32], ["O", -1.76, -0.54, 1.32], ["O", 2.79, 0.7, -0.39], ["O", 0.7, 2.79, 0.39], ["O", -0.47, 1.57, 2.58], ["O", 1.57, -0.47, -2.58], ["Hf", -0.52, -0.56, 2.99], ["Hf", -0.56, -0.52, -2.99], ["Si", -0.52, 2.76, 1.48], ["Si", 2.76, -0.52, -1.48], ["Hf", -0.54, 2.82, -1.59], ["Hf", 2.82, -0.53, 1.59], ["O", 2.79, -1.74, -0.42], ["O", -1.74, 2.79, 0.42]], "-3": [["O", -0.68, -1.14, 1.42], ["O", 1.01, 0.82, -1.46], ["O", 0.83, -1.84, -1.39], ["O", 2.0, -0.63, 1.26], ["O", -2.76, 0.69, -0.49], ["O", -0.52, 2.87, 0.35], ["Hf", -2.56, -0.55, 1.5], ["O", -1.38, -0.51, -2.65], ["O", 0.68, 1.53, 2.53], ["Hf", 0.75, -0.62, 2.88], ["Si", -2.57, -0.53, -1.54], ["Si", 0.7, 2.72, 1.41], ["Hf", 0.76, -0.58, -3.0], ["O", -2.59, -1.77, -0.49], ["Hf", 0.72, 2.75, -1.64], ["O", 1.94, 2.74, 0.36]]}}}, "notes": {"on all the methods": ["Charges from +1 to −3 were calculated, in a supercell of 96 atoms whose images lie 11.1 Å apart. There, at one mean-value k-point, away from Γ, VASP relaxed 66 defect structures with PBEsol, and then, with r²SCAN, the best at each charge that the defect held. A relaxation stops, often at its first step in the second functional, once it is predicted to gain under 4 meV more in the first or 8 meV in the second (16 after its first step), and that gain is counted. One that runs out of steps may have up to 50 meV left. The size correction (after Kumagai and Oba) uses a static permittivity of 11.6. Of the structures in PBEsol, 44 began from random distortions, at charges of +1, 0, −1, −2 and −3. Where PBEsol left other forms near the best there, the lowest few were relaxed in r²SCAN too. Last, five in PBEsol began from the best structure of a nearby charge. That stage found no clearly lower state that is counted. Since the first supercell's size can decide between close structures, one more of them, at a charge of −3, was relaxed in r²SCAN in a larger one too. No clearly lower state came of that.", "Only the nearest neighbours are listed, so longer bonds may be left out.", "Every value leaves out spin–orbit coupling, which in r²SCAN hardly changes the host's gap. It is strong in the 5d shell of Au, so any level or spin that involves that shell is less sure.", "The host was relaxed with its symmetry kept. On a coarser k-mesh that both codes took, VASP's gap with the supercell's PAW files differs from our DFT code's in HSE06 by −0.108 eV (−1.5%), and in DD-RSH-CAM by −0.195 eV (−2.2%). The conduction-band bottom is set by our DFT code's gap, so depths below it from VASP's cells would change by as much against VASP's own.", "DD-RSH-CAM's share of exact exchange comes from the electronic permittivity in r²SCAN, and wasn't made self-consistent. Fitted to the screening in the random-phase approximation on r²SCAN's bands, its inverse range is 1.49 Å⁻¹.", "The search can still miss a lower structure. In 91 settled defects of a random sample, twelve further random starting structures at each charge that they held lowered the least energy at some Fermi level by over 0.1 eV in 11, in r²SCAN's first supercell. The median of those falls was 0.4 eV (17% of the gap), and the largest 1.9 eV. Counting unstable charges too, 27 of 424 states fell by over 0.1 eV. This record's values include no such further random structures.", "To scale any error here, 0.1 eV is 1.4% of this crystal's gap in HSE06. The tests and other runs of ours that the methods' notes cite mostly used earlier builds of the programs."], "on r²SCAN": ["Aligned by the mean electrostatic potential, HSE06's valence-band top lies 0.82 eV below r²SCAN's, and its conduction-band bottom 0.48 eV above r²SCAN's, whose gap is 5.95 eV with the supercell's settings. Unless it is said below, a deep level stays put while those edges move, so its depth changes by that edge's shift.", "With r²SCAN, VASP also relaxed the states that are stable or nearly so in a larger supercell, of 252 atoms whose images lie 14.5 Å apart, and corrected them likewise. That changed their energies by −0.10 eV at +1, −0.02 eV at 0, +0.04 eV at −1, −0.01 eV at −2 and −0.04 eV at −3. The results include those changes, while the structures and the relaxation that follows a capture are the first cell's. Any other charge takes the change of the nearest one that was repeated. Counting from the valence-band top, the first cell alone gave (+1/0) at 1.39 eV; (0/−1) at 2.24 eV; (−1/−2) at 3.68 eV; (−2/−3) at 4.33 eV.", "At a charge of −1, it has 4 O at 1.97 Å, where Si had 4 O at 1.62 Å. At a charge of −2, with one unpaired electron and 50% of the atoms' spin on one Au, it has 4 O at 1.92 to 2.27 Å, where Si had 4 O at 1.62 Å, and lies 0.7 Å off the site. At a charge of 0, with one unpaired electron and 87% of the atoms' spin on one Au and four O, it has 4 O at 1.93 Å, where Si had 4 O at 1.62 Å. At a charge of +1, it has 4 O at 1.89 Å, where Si had 4 O at 1.62 Å. At a charge of −3, it has 2 O at 1.95 Å, where Si had 4 O at 1.62 Å (of which 2 O are now 2.45 Å away), and lies 0.9 Å off the site, and one O atom has moved 0.7 Å away from the defect's site.", "At a charge of −2 the defect can capture a hole from the valence-band top, which frees 3.63 eV. The atoms then move, by 10.5 amu^½ Å in mass-weighted distance, and give 0.94 eV to phonons, so the emission peaks at 2.70 eV. Of that relaxation, 0.37 eV is the correction for the cell's size, mostly for the ions' polarisation beyond it. The motion and its forces are only those within the cell. Any error in HSE06's gap passes into these energies. So this capture's relaxation probably includes a step from one well to another, which one pair of parabolas doesn't describe, and no phonon energy, Huang–Rhys factor, barrier or width is given. This isn't the light of a transition within Au's own d or f shells, which wasn't calculated. The hole is taken from its band's edge, though by this method it first traps itself in this crystal, by 0.36 eV, which would lower the zero-phonon line by as much. In our tests of an earlier version of this method in GaN, emission peaks were 0.15 to 0.9 eV too low, or 4 to 26% of its gap.", "Where Au has a partly filled d or f shell, its levels are less sure, since r²SCAN misplaces such a shell.", "O₂ is taken as no richer than at 1000 K and 1 bar, and all else is at 0 K. With the Fermi level less than 1.88 eV below the conduction-band bottom its energy is below zero, so it would form until it had pushed the Fermi level back.", "The supercell's shape and volume were held, and the strain around this Au reaches its images, so the formation energies may be too high or too low.", "HSE06 often makes so wide a gap too narrow, by a few tenths of an eV or, in the widest, by over 2 eV, so levels may lie further from one edge or both than is given, and one just inside the true gap may be missed. The edges' error also passes into the formation energies of charged states, and of those with a shallow or localised carrier.", "The chemical potentials rest on energies at 0 K in r²SCAN, by our DFT code, of the elements, the host and any competing phases, each relaxed within its symmetry and searched for lower magnetic states in small cells. Those phases were picked from lists of known and predicted crystals by earlier calculations and learned potentials' estimates, so one may have been missed. Unmeasured cells that seem to be only the host with a little of the guest weren't counted."], "on HSE06": ["Our DFT code then relaxed the perfect cell and six of the defect's structures in HSE06, on the same lattice. The perfect cell's atoms moved by up to 0.01 Å, which gained 0.07 eV, and the defect's structures were given the same moves beforehand. The valence-band top and the gap of 7.24 eV are HSE06's by our DFT code for the crystal's own cell, whose atoms were relaxed likewise, but on a k-mesh and with its symmetry kept. That hardly changed the gap.", "At each structure's end our DFT code searched for a lower electronic state, with the net spin free. The atoms were held in that search, so it can miss a state that is lower only once they have moved. For the states that count it found none more than 0.03 eV lower.", "At a charge of 0 the defect was also relaxed from the structure and spin that it first had in DD-RSH-CAM, which gave no clearly lower state that it holds tightly.", "With r²SCAN, VASP also relaxed the states that are stable or nearly so in a larger supercell, of 252 atoms whose images lie 14.5 Å apart, and corrected them likewise. That changed their energies by −0.10 eV at +1, −0.02 eV at 0, +0.04 eV at −1, −0.01 eV at −2 and −0.04 eV at −3. HSE06 wasn't run in that cell, and its energies at those charges are given the same changes. Any other charge takes the change of the nearest one that was repeated.", "As the Fermi level rises through the gap, the defect's charge goes from +1 to 0, then −1, then −2, then −3. (+1/0) lies 1.18 eV above the valence-band top and 6.07 eV below the conduction-band bottom. (0/−1) lies 2.05 eV above the valence-band top and 5.20 eV below the conduction-band bottom. (−1/−2) lies 3.72 eV above the valence-band top and 3.53 eV below the conduction-band bottom. (−2/−3) lies 4.35 eV above the valence-band top and 2.90 eV below the conduction-band bottom.", "Counting from the valence-band top, the study from r²SCAN's energies, in the same gap, has (+1/0) at 1.47 eV; (0/−1) at 2.30 eV; (−1/−2) at 3.63 eV; (−2/−3) at 4.30 eV.", "At a charge of −1, it has 4 O at 1.94 Å, where Si had 4 O at 1.62 Å. At a charge of 0, with one unpaired electron and 92% of the atoms' spin on one Au and four O, it has 4 O at 1.90 Å, where Si had 4 O at 1.62 Å. At a charge of −2, with one unpaired electron and 53% of the atoms' spin on one Au, it has 4 O at 1.91 to 2.24 Å, where Si had 4 O at 1.62 Å, and lies 0.7 Å off the site. At a charge of +1, it has 4 O at 1.86 Å, where Si had 4 O at 1.62 Å. At a charge of −3, it has 2 O at 1.94 Å, where Si had 4 O at 1.62 Å (of which 2 O are now 2.44 Å away), and lies 0.9 Å off the site, and one O atom has moved 0.7 Å away from the defect's site.", "The defect's own relaxation in HSE06 gained 0.07 eV at +1, 0.05 eV at 0, 0.05 eV at −1, 0.02 eV at −2 and 0.02 eV at −3.", "At a charge of −2 the defect can capture a hole from the valence-band top, which frees 3.72 eV. The atoms then move, by 10.4 amu^½ Å in mass-weighted distance, and give 1.11 eV to phonons, so the emission peaks at 2.60 eV. Of that relaxation, 0.38 eV is the correction for the cell's size, mostly for the ions' polarisation beyond it. The motion and its forces are only those within the cell. Any error in HSE06's gap passes into these energies. So this capture's relaxation probably includes a step from one well to another, which one pair of parabolas doesn't describe, and no phonon energy, Huang–Rhys factor, barrier or width is given. This isn't the light of a transition within Au's own d or f shells, which wasn't calculated. This hybrid's light, as it's calculated here, wasn't checked against measurement.", "Where Au has a partly filled d or f shell, its levels are less sure, since its starting structures and spins come from semilocal functionals, and a hybrid too can misplace such a shell.", "HSE06 often makes so wide a gap too narrow, by a few tenths of an eV or, in the widest, by over 2 eV, so levels may lie further from one edge or both than is given, and one just inside the true gap may be missed."], "on DD-RSH-CAM": ["Our DFT code then relaxed the perfect cell and seven of the defect's structures in DD-RSH-CAM, on the same lattice. The perfect cell's atoms moved by up to 0.01 Å, which gained 0.30 eV, and the defect's structures were given the same moves beforehand. The valence-band top and the gap of 8.89 eV are DD-RSH-CAM's by our DFT code for the crystal's own cell, whose atoms were relaxed likewise, but on a k-mesh and with its symmetry kept. That narrowed the gap by 0.03 eV. DD-RSH-CAM's share of exact exchange falls from 100% at short range to 27% at long range, which is the inverse of the crystal's electronic permittivity, and is half way between at 0.3 Å. Where a band edge is made of d levels whose shell isn't full, DD-RSH-CAM's gap can be far too wide: by 1 to 3 eV in the monoxides from MnO to NiO (Liu et al., 2020, J. Phys.: Condens. Matter 32, 015502). In our tests it is 0.7 eV too wide in TiO₂, whose shell is empty, and in LiCoO₂, whose cobalt has no moment, it is 6.5 eV where HSE06 gives 4.2.", "At each structure's end our DFT code searched for a lower electronic state, with the net spin free. The atoms were held in that search, so it can miss a state that is lower only once they have moved. For the states that count it found none more than 0.03 eV lower.", "At a charge of 0 the defect was also relaxed from the structure and spin that it first had in HSE06, which gave no clearly lower state that it holds tightly. At a charge of +1 the defect was also relaxed from this hybrid's state at a charge of 0, with a further hole put on another O nearby, which gave the state that counts, whose gain on relaxing is from there. It takes the larger supercell's change at 0, whatever is said of its own charge.", "With r²SCAN, VASP also relaxed the states that are stable or nearly so in a larger supercell, of 252 atoms whose images lie 14.5 Å apart, and corrected them likewise. That changed their energies by −0.10 eV at +1, −0.02 eV at 0, +0.04 eV at −1, −0.01 eV at −2 and −0.04 eV at −3. DD-RSH-CAM wasn't run in that cell, and its energies at those charges are given the same changes. Any other charge takes the change of the nearest one that was repeated.", "As the Fermi level rises through the gap, the defect's charge goes from +1 to 0, then −1, then −2, then −3. (+1/0) lies 1.81 eV above the valence-band top and 7.09 eV below the conduction-band bottom. (0/−1) lies 3.02 eV above the valence-band top and 5.87 eV below the conduction-band bottom. (−1/−2) lies 4.46 eV above the valence-band top and 4.43 eV below the conduction-band bottom. (−2/−3) lies 5.40 eV above the valence-band top and 3.49 eV below the conduction-band bottom.", "Counting from the valence-band top, the study from r²SCAN's energies, in HSE06's gap of 7.2 eV, has (+1/0) at 1.47 eV; (0/−1) at 2.30 eV; (−1/−2) at 3.63 eV; (−2/−3) at 4.30 eV. That puts (+1/0) 5.77 eV, (0/−1) 4.94 eV, (−1/−2) 3.61 eV and (−2/−3) 2.94 eV below HSE06's conduction-band bottom.", "At a charge of −1, it has 4 O at 1.94 Å, where Si had 4 O at 1.61 Å. At a charge of 0, with one unpaired electron and 87% of the atoms' spin on two O and one Au, it has 4 O at 1.87 to 1.99 Å, where Si had 4 O at 1.61 Å, and lies 0.4 Å off the site. At a charge of −2, with one unpaired electron and 57% of the atoms' spin on one Au, it has 4 O at 1.91 to 2.25 Å, where Si had 4 O at 1.61 Å, and lies 0.7 Å off the site. At a charge of +1, with two unpaired electrons and 74% of the atoms' spin on two O, it has 4 O at 1.89 to 2.29 Å, where Si had 4 O at 1.61 Å (of which 1 O is now 2.52 Å away), and lies 0.9 Å off the site, and one O atom has moved 0.8 Å away from the defect's site. At a charge of −3, it has 2 O at 1.93 Å, where Si had 4 O at 1.61 Å (of which 2 O are now 2.45 Å away), and lies 0.9 Å off the site.", "The defect's own relaxation in DD-RSH-CAM gained 1.32 eV at +1, 0.22 eV at 0, 0.05 eV at −1, 0.05 eV at −2 and 0.07 eV at −3.", "At a charge of −2 the defect can capture a hole from the valence-band top, which frees 4.46 eV. The atoms then move, by 10.3 amu^½ Å in mass-weighted distance, and give 1.17 eV to phonons, so the emission peaks at 3.29 eV. Of that relaxation, 0.37 eV is the correction for the cell's size, mostly for the ions' polarisation beyond it. The motion and its forces are only those within the cell. Any error in DD-RSH-CAM's gap passes into these energies. So this capture's relaxation probably includes a step from one well to another, which one pair of parabolas doesn't describe, and no phonon energy, Huang–Rhys factor, barrier or width is given. This isn't the light of a transition within Au's own d or f shells, which wasn't calculated. This hybrid's light, as it's calculated here, wasn't checked against measurement.", "Where Au has a partly filled d or f shell, its levels are less sure, since its starting structures and spins come from semilocal functionals, and a hybrid too can misplace such a shell.", "The search can miss holes that are trapped on separate anions, and the hybrid was given a further start for them only where its notes say so, on one choice of atoms. So a state with several holes may lie lower than any here, by some tenths of an eV or more, which would move or add levels on the valence band's side.", "A further hole began with its spin parallel to the others. "]}, "run_times": ["HSE06 single point, with a search for lower states, in our DFT code, 2 runs (96 atoms): 524 to 658 s each on 8 vCPUs (AMD EPYC, Intel Xeon).", "HSE06 relaxation, with a search for lower states, in our DFT code, 7 runs (96 atoms): 410 to 2,233 s each on 8 vCPUs (AMD EPYC, Intel Xeon).", "HSE06 band edges of the host in our DFT code (12 atoms): 18 s on 16 vCPUs (AMD EPYC).", "HSE06 relaxation of the host's own cell in our DFT code (12 atoms): 39 s on 8 vCPUs (AMD EPYC).", "HSE06 band edges of the host in our DFT code (12 atoms): 88 s on 8 vCPUs (Intel Xeon).", "DD-RSH-CAM single point, with a search for lower states, in our DFT code, 2 runs (96 atoms): 504 to 839 s each on 8 vCPUs (AMD EPYC).", "DD-RSH-CAM relaxation, with a search for lower states, in our DFT code, 8 runs (96 atoms): 620 to 11,568 s each on 8 vCPUs (AMD EPYC, Intel Xeon).", "DD-RSH-CAM band edges of the host in our DFT code (12 atoms): 33 s on 16 vCPUs (AMD EPYC).", "DD-RSH-CAM relaxation of the host's own cell in our DFT code (12 atoms): 637 s on 8 vCPUs (Intel Xeon).", "DD-RSH-CAM band edges of the host in our DFT code (12 atoms): 148 s on 8 vCPUs (Intel Xeon).", "HSE06 single point of a reference in our DFT code, 2 runs (1 to 2 atoms): 11 to 15 s each on 8 vCPUs (AMD EPYC).", "r²SCAN single point, with a search for lower states, in our DFT code, 6 runs (96 atoms): 58 to 501 s each on 8 vCPUs (AMD EPYC, Intel Xeon).", "r²SCAN single point of a reference in our DFT code, 2 runs (1 to 2 atoms): 3 to 7 s each on 8 vCPUs (AMD EPYC, Intel Xeon).", "G₀W₀ of the host in our DFT code (12 atoms): 10 s on 16 vCPUs (AMD EPYC).", "G₀W₀ of a doped supercell in our DFT code, 3 runs (96 atoms): 78 to 149 s each on 16 vCPUs (AMD EPYC, Intel Xeon)."]}